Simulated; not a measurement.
{"formula": "BaPdH2Cl8", "space_group": "P-1", "property": "band gap", "method": {"name": "HSE06, without phonons or spin–orbit coupling, but for the values that name the coupling", "program": "dft", "known_error": "We have no test on such crystals, and in our tests on nine compounds of Pd, Pt or Ir without moments, none an oxide, fluoride or chloride, HSE06 missed the measured gap by 0.3 eV on average, either way."}, "notes": ["If this gap lies between the filled and the empty d levels of Pd, excitations within that shell can absorb light far below it.", "Coordinates of k are in the reciprocal axes of the conventional cell."], "caution": "The crystal's structure or ground state is in some doubt; see the notes after the results.", "structure": {"cell": {"a": 5.968, "b": 7.169, "c": 6.339, "alpha": 85.65, "beta": 82.39, "gamma": 77.54}, "sites": [["Ba", "1a", 0, 0, 0], ["Pd", "1e", 0.5, 0.5, 0], ["H", "2i", 0.6259, 0.7974, 0.6057], ["Cl", "2i", 0.1379, 0.575, 0.1975], ["Cl", "2i", 0.2009, 1.111, 0.445], ["Cl", "2i", 0.3506, 0.6717, 0.7051], ["Cl", "2i", 0.4372, 0.2158, -0.1094]], "relaxed_in": "r²SCAN+rVV10", "starting_structure": "a calculated one from the Alexandria database"}, "values": {"band_gap_eV": 2.52, "gap_type": "indirect", "valence_top_at": "zone-boundary point k = (0.5, 0, 0)", "conduction_bottom_at": "zone-boundary point k = (0, 0, 0.5)", "least_direct_gap_eV": 2.59, "least_direct_gap_at": "zone-boundary point k = (0.5, 0, 0)", "band_gap_with_spin_orbit_eV": 2.52}, "ground_state": {"method": "r²SCAN+rVV10", "program": "dft", "energy_above_hull_meV_per_atom": 23, "band_gap_eV": 1.48, "magnetic_order": "none"}, "notes_on_the_results": {"notes": ["Spin–orbit coupling doesn't change the gap in r²SCAN on this structure, and so is taken not to change HSE06's.", "The remaining notes are on the crystal's structure and ground state.", "The crystal's relaxation moved far from the starting structure.", "The crystal's strongest bonds, judged by their lengths, formed layers before its relaxation, and now form a three-dimensional network."]}, "run_times": {"this_property": ["HSE06 single point with band energies (12 atoms, 60 k-points, bands at 7 k-points): 27 s on 16 vCPUs (Intel Xeon).", "r²SCAN single point (12 atoms, 40 k-points): 16 s on 4 vCPUs (Intel Xeon).", "r²SCAN single point (12 atoms, 160 k-points): 7 s on 16 vCPUs (AMD EPYC).", "r²SCAN single point with band energies, 2 runs (12 atoms, 40 k-points): 6 s (bands at 150 k-points) and 10 s (bands at 74 k-points) on 16 vCPUs.", "r²SCAN+SOC single point with band energies (12 atoms, 40 k-points, with a search for the band edges over many further k-points): 7 s on 16 vCPUs (AMD EPYC).", "Together these used 16 vCPU-minutes.", "Of these, the runs added for a study of the band edges with spin–orbit coupling (methods run: r²SCAN, r²SCAN+SOC) used 9.1 vCPU-minutes.", "A calculation may also rest on runs that weren't added for it."]}}